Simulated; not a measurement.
{"formula": "ScTi2", "space_group": "Cmcm", "property": "altermagnetism and spin splitting", "method": {"name": "r²SCAN", "program": "dft", "known_error": "Its classing of a given order agreed with a second analysis for all 137 antiferromagnets in our tests, so it is as sure as the calculated order and structure."}, "caution": "The crystal's structure or ground state is in some doubt; see the notes after the results.", "values": {"is_altermagnet": false, "largest_spin_moment_within_a_sphere_μB": 0.66, "best_other_order_less_best_altermagnet_meV_per_magnetic_atom": -8.1}, "structure": {"cell": {"a": 9.68, "b": 5.122, "c": 4.778}, "sites": [["Sc", "4c", 0, 0.1948, 0.25], ["Ti", "8g", 0.1823, 0.6677, 0.25]], "relaxed_in": "r²SCAN", "starting_structure": "a calculated one from the Open Quantum Materials Database"}, "ground_state": {"method": "r²SCAN", "program": "dft", "energy_above_hull_meV_per_atom": 58, "magnetic_order": "antiferromagnetic"}, "notes_on_the_results": {"notes": ["In the calculated order, spins are opposed in all of the Ti–Ti pairs at 2.85 Å and in all at 2.88 Å. The real crystal's pattern can be another.", "It isn't an altermagnet, since an inversion takes one spin's atoms to the other's, which makes the two spins' bands the same at every k-point. Of the orders that were searched, the best altermagnet lies 8.1 meV per Ti higher. That compares the best order of each sort on the structure and k-points of the search's rougher runs, and so leaves out what each gains by relaxing.", "The remaining notes are on the crystal's structure and ground state.", "Only some starts reach its moments, and DFT often gives such a metal moments that the real one lacks, so this one's may not be real."]}}